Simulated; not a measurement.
{"material": "Ga(010) on LaPO₄(001) (monazite structure)", "family": "metal films on oxides and halides", "design": {"metal": "Ga(010)", "substrate": "LaPO4(001)"}, "interface": "Ga(010) on LaPO₄(001) (monazite structure)", "metal_structure": "α-gallium", "model": "A clean film on a clean face, at 0 K. It is strained to a common cell with at least six of its atoms to a layer, and never to a smaller one or a multiple of that, even where the two lattices match, so it usually meets the face at many different sites. The work of adhesion is the work to part them, or twice the metal's surface energy if that is less. The contact angle follows from it by the Young–Dupré equation.", "method": "r²SCAN+rVV10 with PAW at 450 eV, in the DFT code. The learned potential PET-MAD searched for the face's reconstruction and the film's placing, and DFT relaxed the lowest that it found, with the ceramic's lower half held and the film's outer layers rigid. There is no dipole correction. Each material's crystal and surface energy, and an insulator's band edges, were calculated once beforehand, and aren't among this design's timed runs.", "check_against_measurements": {"summary": "The work of adhesion was compared with published wetting, mostly read at second hand (Harding 1970, Ogino 1973, Li 1992, Gladkikh 2015, and others). Nearly all is of liquid drops, whose works were divided by 0.78, the median ratio of the liquids' measured tensions to the calculated surface energies. On 46 pairs, changes were 0.73 J/m² off, against 0.84 for predicting none, but changes of substrate alone were no better than predicting none, and Fe, Co and Ni on silica came out about 1 J/m² too low. So the least change is supported only for a change of metal. A single contact angle, fitted to all pairs, does better, at 0.60. Pairs that reacted in the laboratory were left out, though some are allowed here, such as Ti on MgO. The angle was not scored, and the height and the barrier are unchecked. Three pairs that were found later, on Y₂O₃ and BaTiO₃, were missed by 0.4 to 0.6 J/m², and leave those figures nearly as they are. Only 16 of the listed crystals were compared, so the rest are unchecked, as are films of Sb, Bi and compounds.", "properties": {"work of adhesion": {"bar": "missed, with an error in a change of 0.73 J/m² where at most 0.45 was allowed, and 73% of signs right where 80% were needed", "least_change_taken_as_resolved": "0.8 J/m²"}}, "failed": {"a work of adhesion's change between two substrates": "an error in a change of 0.68 J/m², against a bar of 0.45 and 0.60 for predicting no change"}}, "known_limit": "The work to part is the strained film's, while the metal's surface energy is the unstrained one. The contact angle, the cap on the work of adhesion and any interface energy therefore mix the two, and may be biased where the strain changes the film's area by over 5%, as it does in this cell. The size of that bias wasn't calculated.", "warnings": ["To fit the cell, the film is strained by over 7% in one direction, far more than a thick film would hold. The work to part is that strained film's, while the metal's surface energy, which sets the contact angle and caps the work of adhesion, is the unstrained one."], "caution": "Some of these results are doubtful; see the notes after them.", "work_of_adhesion_J_per_m2": 0.63, "work_to_part_J_per_m2": 0.63, "work_to_part_before_sides_relax_J_per_m2": 0.93, "work_to_part_by_PET_MAD_J_per_m2": 0.41, "given_back_as_sides_relax_J_per_m2": {"film": 0.09, "ceramic": 0.22}, "contact_angle_degrees": 122, "metal_surface_energy_J_per_m2": 1.32, "ceramic_surface_energy_mean_of_both_faces_J_per_m2": 0.88, "first_layer_above_highest_ceramic_atom_angstrom": 1.62, "first_layer_to_nearest_ceramic_atom": {"Ga–O": {"least_angstrom": 2.01, "mean_angstrom": 2.77, "film_atoms": 10, "film_atoms_near_the_least": 4, "near_means_within_angstrom": 0.35}, "Ga–P": {"least_angstrom": 3.22, "mean_angstrom": 3.77, "film_atoms": 10, "film_atoms_near_the_least": 4, "near_means_within_angstrom": 0.35}, "Ga–La": {"least_angstrom": 3.26, "mean_angstrom": 3.75, "film_atoms": 10, "film_atoms_near_the_least": 6, "near_means_within_angstrom": 0.35}}, "in_the_top_angstrom_of_a_cell_of_the_bare_face": "3 O and 1 P", "area_angstrom2": 91.8, "film_principal_strains": [-0.004, -0.0802], "angle_as_laid_between_film_shortest_in_plane_bond_and_face_shortest_repeat_degrees": 16.2, "k_mesh": [3, 3, 1], "electron_barrier_with_HSE06_edges_eV": 3.18, "ceramic_HSE06_gap_on_its_mesh_eV": 7.56, "barrier_range_over_the_middle_atoms_eV": 0.25, "barrier_definition": "The bulk's HSE06 conduction edge, lined up on the electrostatic potential at the slab's middle atoms, less the slab's r²SCAN+rVV10 Fermi level. The range is the span of those atoms' line-ups. That span is between single sites of a thin, relaxed slab, and isn't the mean's error. In 173 test designs the innermost atoms alone moved the mean by at most about 0.25 eV.", "bulk_HSE06_and_r2SCAN_edges_seconds_on_16_CPUs": 391, "crystals": ["LaPO₄ is indexed in P21/c, with a = 6.492 Å, b = 7.067 Å, c = 8.277 Å, β = 126.6°, as DFT relaxed it. It started from the Crystallography Open Database's entry 9001647, which PET-MAD relaxed first.", "Ga is indexed in Cmce, with a = 4.461 Å, b = 7.564 Å, c = 4.491 Å, as DFT relaxed it."], "structure_relaxed_by_PET_MAD": {"cell_angstrom": [[6.492, 7.067, 0.0], [-6.492, 7.067, 0.0], [0.0, 0.0, 35.062]], "elements": ["O", "O", "O", "O", "O", "O", "P", "P", "La", "La", "O", "O", "O", "O", "La", "La", "P", "P", "O", "O", "O", "O", "O", "O", "O", "O", "O", "O", "O", "O", "P", "P", "La", "La", "O", "O", "O", "O", "La", "La", "P", "P", "O", "O", "O", "O", "O", "O", "O", "O", "O", "O", "O", "O", "P", "P", "La", "La", "O", "O", "O", "O", "La", "La", "P", "P", "O", "O", "O", "O", "O", "O", "O", "O", "O", "O", "O", "O", "P", "P", "La", "La", "O", "O", "O", "O", "La", "La", "P", "P", "O", "O", "O", "O", "O", "O", "Ga", "Ga", "Ga", "Ga", "Ga", "Ga", "Ga", "Ga", "Ga", "Ga", "Ga", "Ga", "Ga", "Ga", "Ga", "Ga", "Ga", "Ga", "Ga", "Ga", "Ga", "Ga", "Ga", "Ga", "Ga", "Ga", "Ga", "Ga", "Ga", "Ga", "Ga", "Ga", "Ga", "Ga", "Ga", "Ga", "Ga", "Ga", "Ga", "Ga", "Ga", "Ga", "Ga", "Ga", "Ga", "Ga", "Ga", "Ga", "Ga", "Ga", "Ga", "Ga", "Ga", "Ga", "Ga", "Ga", "Ga", "Ga", "Ga", "Ga"], "positions_angstrom": [[3.746, 4.569, 5.5], [-2.747, 4.569, 5.5], [1.658, 5.979, 6.173], [-4.834, 5.979, 6.173], [-2.872, 8.528, 6.116], [3.62, 8.528, 6.116], [2.609, 4.799, 6.497], [-3.884, 4.799, 6.497], [-0.722, 11.84, 6.806], [-0.722, 4.774, 6.806], [-0.865, 7.161, 6.893], [5.627, 7.161, 6.893], [1.604, 3.61, 6.661], [1.604, 10.677, 6.661], [-5.006, 8.244, 7.192], [1.486, 8.244, 7.192], [-1.877, 8.285, 7.222], [4.615, 8.285, 7.222], [3.401, 5.051, 7.824], [-3.092, 5.051, 7.824], [-0.953, 9.498, 7.559], [-0.953, 2.432, 7.559], [-2.699, 7.98, 8.509], [3.793, 7.98, 8.509], [1.144, 6.437, 8.881], [-5.349, 6.437, 8.881], [-0.707, 11.866, 9.354], [-0.707, 4.799, 9.354], [1.174, 2.118, 9.42], [1.174, 9.185, 9.42], [0.167, 5.946, 9.961], [0.167, 13.013, 9.961], [3.365, 5.952, 10.063], [-3.127, 5.952, 10.063], [3.105, 3.492, 10.309], [3.105, 10.559, 10.309], [5.66, 7.02, 10.408], [-0.832, 7.02, 10.408], [-1.141, 9.469, 10.437], [-1.141, 2.402, 10.437], [2.076, 2.398, 10.63], [2.076, 9.465, 10.63], [1.07, 5.467, 11.097], [1.07, 12.534, 11.097], [-3.589, 8.242, 11.101], [2.903, 8.242, 11.101], [1.098, 2.762, 11.758], [1.098, 9.829, 11.758], [-1.373, 11.38, 12.085], [-1.368, 4.318, 12.088], [3.294, 5.88, 12.755], [-3.192, 5.886, 12.752], [-1.336, 8.662, 12.767], [-1.331, 1.608, 12.766], [4.152, 4.676, 13.225], [-2.336, 4.682, 13.227], [0.872, 4.66, 13.401], [0.875, 11.73, 13.398], [-5.934, 7.126, 13.498], [0.558, 7.118, 13.5], [3.14, 3.572, 13.591], [3.143, 10.645, 13.587], [-3.647, 8.185, 13.782], [2.845, 8.189, 13.775], [-0.44, 8.211, 13.919], [-0.443, 1.147, 13.921], [-1.421, 12.056, 14.41], [-1.419, 4.997, 14.414], [0.428, 2.287, 14.534], [0.439, 9.356, 14.51], [-1.442, 7.745, 14.988], [5.034, 7.728, 14.968], [2.522, 6.212, 15.38], [-3.971, 6.197, 15.363], [0.745, 4.685, 16.282], [0.717, 11.753, 16.249], [-3.768, 9.086, 16.206], [2.73, 9.116, 16.19], [1.652, 5.906, 16.624], [-4.855, 5.895, 16.597], [4.829, 5.938, 16.676], [-1.659, 5.93, 16.697], [-1.834, 10.564, 16.953], [-1.818, 3.505, 16.944], [0.648, 7.041, 16.915], [-5.848, 7.041, 16.883], [0.453, 2.374, 17.193], [0.444, 9.439, 17.15], [-2.76, 9.394, 17.324], [3.74, 9.409, 17.311], [2.619, 5.65, 17.765], [-3.904, 5.613, 17.745], [-1.802, 8.239, 17.626], [4.7, 8.249, 17.595], [-3.671, 9.701, 18.552], [2.849, 9.702, 18.555], [0.611, 14.911, 20.22], [1.84, 19.26, 20.341], [3.077, 9.226, 20.467], [4.585, 13.536, 20.189], [5.877, 17.851, 20.148], [2.133, 12.756, 20.411], [3.364, 17.056, 20.439], [-1.81, 13.955, 20.155], [5.955, 11.281, 20.048], [7.092, 15.392, 20.271], [1.164, 17.065, 21.925], [2.481, 21.252, 21.936], [3.948, 11.39, 21.892], [5.165, 15.683, 21.924], [-0.034, 12.882, 21.93], [2.702, 14.871, 21.956], [4.029, 19.117, 21.958], [-1.202, 16.104, 21.868], [6.496, 13.255, 21.952], [1.309, 10.566, 21.934], [2.494, 14.125, 24.355], [3.793, 18.366, 24.355], [-1.401, 15.539, 24.355], [6.39, 12.712, 24.355], [1.196, 9.885, 24.355], [0.118, 13.433, 24.355], [1.417, 17.673, 24.355], [2.715, 7.779, 24.355], [4.013, 12.02, 24.355], [5.312, 16.26, 24.355], [3.144, 16.246, 25.78], [-2.05, 13.419, 25.78], [-0.752, 17.659, 25.78], [7.039, 14.832, 25.78], [1.845, 12.005, 25.78], [0.767, 15.553, 25.78], [2.066, 19.793, 25.78], [3.364, 9.9, 25.78], [4.663, 14.14, 25.78], [-0.531, 11.313, 25.78], [0.547, 14.832, 28.137], [1.845, 19.072, 28.137], [3.144, 9.178, 28.137], [4.442, 13.419, 28.137], [5.74, 17.659, 28.137], [2.066, 12.726, 28.137], [3.364, 16.966, 28.137], [-1.83, 14.14, 28.137], [5.961, 11.313, 28.137], [7.26, 15.553, 28.137], [1.196, 16.952, 29.562], [2.494, 21.192, 29.562], [3.793, 11.299, 29.562], [5.091, 15.539, 29.562], [-0.103, 12.712, 29.562], [2.715, 14.846, 29.562], [4.013, 19.086, 29.562], [-1.18, 16.26, 29.562], [6.61, 13.433, 29.562], [1.417, 10.606, 29.562]]}, "structure_relaxed_by_DFT": {"cell_angstrom": [[6.492, 7.067, 0.0], [-6.492, 7.067, 0.0], [0.0, 0.0, 35.062]], "elements": ["O", "O", "O", "O", "O", "O", "P", "P", "La", "La", "O", "O", "O", "O", "La", "La", "P", "P", "O", "O", "O", "O", "O", "O", "O", "O", "O", "O", "O", "O", "P", "P", "La", "La", "O", "O", "O", "O", "La", "La", "P", "P", "O", "O", "O", "O", "O", "O", "O", "O", "O", "O", "O", "O", "P", "P", "La", "La", "O", "O", "O", "O", "La", "La", "P", "P", "O", "O", "O", "O", "O", "O", "O", "O", "O", "O", "O", "O", "P", "P", "La", "La", "O", "O", "O", "O", "La", "La", "P", "P", "O", "O", "O", "O", "O", "O", "Ga", "Ga", "Ga", "Ga", "Ga", "Ga", "Ga", "Ga", "Ga", "Ga", "Ga", "Ga", "Ga", "Ga", "Ga", "Ga", "Ga", "Ga", "Ga", "Ga", "Ga", "Ga", "Ga", "Ga", "Ga", "Ga", "Ga", "Ga", "Ga", "Ga", "Ga", "Ga", "Ga", "Ga", "Ga", "Ga", "Ga", "Ga", "Ga", "Ga", "Ga", "Ga", "Ga", "Ga", "Ga", "Ga", "Ga", "Ga", "Ga", "Ga", "Ga", "Ga", "Ga", "Ga", "Ga", "Ga", "Ga", "Ga", "Ga", "Ga"], "positions_angstrom": [[3.746, 4.569, 5.5], [-2.747, 4.569, 5.5], [1.658, 5.979, 6.173], [-4.834, 5.979, 6.173], [-2.872, 8.528, 6.116], [3.62, 8.528, 6.116], [2.609, 4.799, 6.497], [-3.884, 4.799, 6.497], [-0.722, 11.84, 6.806], [-0.722, 4.774, 6.806], [-0.865, 7.161, 6.893], [5.627, 7.161, 6.893], [1.604, 3.61, 6.661], [1.604, 10.677, 6.661], [-5.006, 8.244, 7.192], [1.486, 8.244, 7.192], [-1.877, 8.285, 7.222], [4.615, 8.285, 7.222], [3.401, 5.051, 7.824], [-3.092, 5.051, 7.824], [-0.953, 9.498, 7.559], [-0.953, 2.432, 7.559], [-2.699, 7.98, 8.509], [3.793, 7.98, 8.509], [1.144, 6.437, 8.881], [-5.349, 6.437, 8.881], [-0.707, 11.866, 9.354], [-0.707, 4.799, 9.354], [1.174, 2.118, 9.42], [1.174, 9.185, 9.42], [0.167, 5.946, 9.961], [0.167, 13.013, 9.961], [3.365, 5.952, 10.063], [-3.127, 5.952, 10.063], [3.105, 3.492, 10.309], [3.105, 10.559, 10.309], [5.66, 7.02, 10.408], [-0.832, 7.02, 10.408], [-1.141, 9.469, 10.437], [-1.141, 2.402, 10.437], [2.076, 2.398, 10.63], [2.076, 9.465, 10.63], [1.07, 5.467, 11.097], [1.07, 12.534, 11.097], [-3.589, 8.242, 11.101], [2.903, 8.242, 11.101], [1.098, 2.762, 11.758], [1.098, 9.829, 11.758], [-1.367, 11.382, 12.06], [-1.374, 4.33, 12.066], [3.303, 5.89, 12.722], [-3.201, 5.896, 12.745], [-1.341, 8.656, 12.729], [-1.325, 1.599, 12.728], [4.157, 4.686, 13.199], [-2.338, 4.694, 13.213], [0.861, 4.656, 13.39], [0.867, 11.728, 13.384], [-5.924, 7.125, 13.5], [0.56, 7.122, 13.485], [3.146, 3.583, 13.563], [3.145, 10.653, 13.565], [-3.645, 8.199, 13.782], [2.849, 8.2, 13.757], [-0.443, 8.215, 13.886], [-0.442, 1.151, 13.896], [-1.413, 12.073, 14.381], [-1.419, 5.013, 14.396], [0.417, 2.302, 14.494], [0.429, 9.372, 14.463], [-1.446, 7.758, 14.959], [5.028, 7.738, 14.938], [2.548, 6.202, 15.337], [-3.925, 6.199, 15.404], [0.745, 4.681, 16.192], [0.724, 11.765, 16.208], [-3.8, 9.087, 16.137], [2.71, 9.113, 16.115], [1.63, 5.907, 16.538], [-4.872, 5.91, 16.588], [4.835, 5.94, 16.64], [-1.668, 5.939, 16.679], [-1.862, 10.572, 16.852], [-1.857, 3.52, 16.89], [0.631, 7.039, 16.815], [-5.87, 7.053, 16.829], [0.435, 2.383, 17.183], [0.42, 9.44, 17.097], [-2.791, 9.413, 17.253], [3.704, 9.418, 17.25], [2.578, 5.657, 17.716], [-3.97, 5.634, 17.793], [-1.846, 8.253, 17.58], [4.661, 8.26, 17.552], [-3.709, 9.75, 18.463], [2.786, 9.712, 18.469], [0.608, 14.957, 20.155], [1.998, 19.494, 19.815], [3.018, 9.268, 20.413], [4.652, 13.59, 20.111], [5.885, 17.86, 20.004], [2.178, 12.846, 20.011], [3.358, 17.136, 20.388], [-1.771, 13.888, 20.003], [6.069, 11.381, 19.892], [7.058, 15.216, 20.089], [1.133, 17.266, 21.745], [2.484, 21.246, 21.808], [3.935, 11.425, 21.713], [5.192, 15.726, 21.797], [0.062, 12.845, 21.796], [2.71, 14.922, 21.819], [4.054, 19.182, 21.884], [-1.212, 16.081, 21.735], [6.551, 13.177, 21.865], [1.284, 10.554, 21.816], [2.487, 14.1, 24.233], [3.785, 18.34, 24.233], [-1.408, 15.514, 24.233], [6.382, 12.687, 24.233], [1.188, 9.86, 24.233], [0.111, 13.408, 24.233], [1.409, 17.648, 24.233], [2.708, 7.754, 24.233], [4.006, 11.994, 24.233], [5.305, 16.234, 24.233], [3.136, 16.22, 25.658], [-2.058, 13.393, 25.658], [-0.759, 17.634, 25.658], [7.032, 14.807, 25.658], [1.838, 11.98, 25.658], [0.76, 15.528, 25.658], [2.058, 19.768, 25.658], [3.357, 9.874, 25.658], [4.655, 14.114, 25.658], [-0.538, 11.288, 25.658], [0.539, 14.807, 28.015], [1.838, 19.047, 28.015], [3.136, 9.153, 28.015], [4.435, 13.393, 28.015], [5.733, 17.634, 28.015], [2.058, 12.701, 28.015], [3.357, 16.941, 28.015], [-1.837, 14.114, 28.015], [5.954, 11.288, 28.015], [7.252, 15.528, 28.015], [1.188, 16.927, 29.44], [2.487, 21.167, 29.44], [3.785, 11.273, 29.44], [5.084, 15.514, 29.44], [-0.11, 12.687, 29.44], [2.708, 14.821, 29.44], [4.006, 19.061, 29.44], [-1.188, 16.234, 29.44], [6.603, 13.408, 29.44], [1.409, 10.581, 29.44]]}, "notes_on_the_results": {"warnings": ["Ga(010) is a costly face of α-Ga (1.32 J/m², against 0.75 for (100) by the same method), so it overstates how strongly gallium can hold."]}, "run_times": ["search of a film's placings with PET-MAD (156 atoms): 223 s on 16 vCPUs (AMD EPYC).", "r²SCAN+rVV10 relaxation of a slab, 5 runs (60 to 156 atoms): 74 to 1,254 s each on 16 vCPUs (AMD EPYC).", "r²SCAN+rVV10 levels of a slab (156 atoms): 128 s on 16 vCPUs (AMD EPYC)."]}